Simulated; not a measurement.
{"formula": "AgHgAsS3", "space_group": "Cc", "property": "surface energy and band edges", "of": {"face": "(1 1 1)", "terminations": ["Ag, with S at 0.21 Å and Hg at 1.05 Å beneath it as cut", "Hg, with S at 0.80 Å beneath it as cut"]}, "method": {"name": "r²SCAN on a slab", "program": "dft"}, "notes": ["The cut isn't flat, but goes round some atoms.", "The cut breaks 5.5 Ag–S (2.51 to 2.95 Å) and 4.1 Hg–S (2.49 to 2.84 Å) bonds per nm², for the two new faces together.", "The slab's two sides differ, so its energy and stress are their means, and any pair of numbers is in the order of the terminations.", "The slab is bare and stoichiometric. A learned potential (PET-OMat) chose its cut and starting positions, from which r²SCAN relaxed it, with its middle held.", "The values leave out spin–orbit coupling.", "The remaining notes are on the crystal's structure and ground state.", "r²SCAN puts Cu's and Ag's filled d levels too high, so such a compound's gap is typically 0.6 to 1.1 eV too narrow, and can close."], "caution": "Some of these results are doubtful; see the notes after them.", "structure": {"cell": {"a": 6.701, "b": 11.339, "c": 7.848, "beta": 114.13}, "sites": [["Ag", "4a", 0, 0.0195, 0], ["Hg", "4a", 0.0231, 0.3189, 0.5332], ["As", "4a", 0.0278, 0.3528, 0.0485], ["S", "4a", 0.3953, 0.375, 0.1936], ["S", "4a", 0.4268, 0.0093, 0.1742], ["S", "4a", 0.469, 0.2855, 0.7377]], "relaxed_in": "r²SCAN", "starting_structure": "a measured one from the Crystallography Open Database", "slab": {"atoms": 60, "thickness_A": 18.5, "surface_cell": {"a": 6.59, "b": 11.25, "gamma": 82.1}}}, "values": {"mean_surface_energy_J_per_m2": null, "ionisation_energy_eV": null, "electron_affinity_eV": null}, "ground_state": {"method": "r²SCAN", "program": "dft", "energy_above_hull_meV_per_atom": 4, "magnetic_order": "none"}, "notes_on_the_results": {"notes": ["More than 3.5 Å below the face, neighbouring atoms move 0.5 Å against each other as the slab relaxes, so it may no longer be a piece of this crystal. So its figures are unreliable, and none is given as a value."], "on_the_method": {"known_error": "None applies, since it gives no value."}}, "run_times": {"this_property": ["The learned potential PET-OMat, first guess at the structure, which DFT may not use (12 atoms): 13 s on 4 vCPUs (AMD EPYC).", "The learned potential PET-OMat, screening and relaxations of candidate slabs, 5 runs (at most 128 atoms): from 80 s (1 face) to 5.0 min (15 faces) on 16 vCPUs, summing to 11 min.", "r²SCAN relaxation in a fixed cell, 7 runs (cell with vacuum): from 24 s (24 atoms, 9 k-points, 9 steps) to 4.4 min (60 atoms, 24 k-points, 6 steps) on 16 vCPUs, summing to 11 min.", "r²SCAN single point, 9 runs: from 23 s (12 atoms, 48 k-points) to 53 s (12 atoms, 150 k-points) on 4 vCPUs (Intel Xeon), summing to 5.2 min.", "r²SCAN single point, 27 runs: from 19 s (36 atoms, 8 k-points, cell with vacuum) to 9.0 min (72 atoms, 45 k-points, cell with vacuum) on 16 vCPUs, summing to 60 min.", "r²SCAN single point with band energies, 3 runs (cell with vacuum): from 64 s (36 atoms, 9 k-points, bands at 20 k-points) to 7.2 min (60 atoms, 45 k-points, bands at 17 k-points) on 16 vCPUs (Intel Xeon), summing to 13 min.", "r²SCAN single point with band energies (12 atoms, 36 k-points, bands at 1 k-point): 19 s on 4 vCPUs (Intel Xeon).", "HSE06 single point with band energies (12 atoms, 36 k-points, bands at 3 k-points): 17 s on 16 vCPUs (AMD EPYC).", "HSE06 single point, 2 runs (cell with vacuum): 46 s (24 atoms, 4 k-points) and 6.2 min (36 atoms, 8 k-points) on 16 vCPUs (Intel Xeon).", "Together these used 28 vCPU-hours.", "These runs were for 8 cuts of its faces together."]}}